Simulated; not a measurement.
{"material": "amorphous Zr₀.₉Ti₀.₁O₁.₂₂N₀.₅₂ on GaN", "family": "amorphous insulators on GaN and silicon carbide", "design": {"channel": "GaN", "host": "Zr", "guest": "Ti", "share": 0.1, "nitrogen": 0.3}, "what": "one periodic stack of amorphous Zr₀.₉Ti₀.₁O₁.₂₂N₀.₅₂ and GaN(0001), with two interfaces", "formula": "Ga120Ti4Zr36H18N144O53", "method": "Quenched from the melt with the learned potential PET-MAD, and partly relaxed in r²SCAN with the channel's inner planes held. The barriers use this stack's line-up, HSE06 edges for the channel, and dielectric-dependent PBE0 edges for the vibrating glass. The channel is two mirrored halves, whose backs are capped with hydrogen and face each other across a gap.", "check_against_measurements": {"summary": "Barriers for holes were compared with 18 photoemission values from three groups, mostly of simple oxides on GaN. A change of insulator within one group's values was 0.63 eV off, against 1.03 eV for predicting no change, but among the metal oxides alone it was hardly better than predicting no change. Barriers for electrons failed the same check (1.6 eV off, no better than no change), and oxynitrides, the interface's own dipole and the other properties are unchecked.", "properties": {"barrier for holes": {"bar": "missed, with an error in a change of 0.63 eV, where 0.5 was allowed and predicting no change gives 1.03", "least_change_taken_as_resolved": "0.65 eV"}}, "failed": {"barrier for electrons": "an error in a change of 1.63 eV, against a bar of 0.50 and 1.60 for predicting no change"}}, "known_limit": "Against 12 measured cases on GaN and SiC, ten of this method's conduction edges were within about 0.8 eV, as often high as low. MgO's was about 3 eV too low, and that of an oxide of Al and Ti 1.5 eV too high. So a change in the barrier for electrons between insulators was no better than predicting none.", "caveats": ["By our own rule, a cell is partly crystallised if its cations' strongest Bragg peak is over half a perfect crystal's. Glassy ones have 0.15 to 0.4 of it, and some lie between.", "The hybrid's gaps of these glasses can miss those of real films by about 2 eV either way. Silica's is 9.9 eV against a measured 8.9 (Afanas'ev and Stesmans, 2000), and MgO's barriers on GaN are 2.3 eV for holes and 0.1 for electrons, against a measured 1.2 and 2.8 (Supardan and colleagues, 2019)."], "against_photoemission": "This very pair wasn't compared. In the check's ZrO₂ on GaN, the insulator's conduction edge over the channel's valence edge is 0.32 eV below one group's measured value, and the barrier for holes is 0.75 eV above one group's measured value. Nitrogen moves the valence edge, and this design may miss by another amount.", "quench_ps": 13.8, "partly_crystallised": false, "strongest_bragg_peak_of_the_cations": 0.425, "barriers_ev": {"electrons": 0.049, "holes": 0.629}, "r2scan_gap_at_one_k_point_ev": 2.132, "largest_force_left_ev_angstrom": 0.076, "structure_from_learned_potential": {"lattice_angstrom": [[9.567, 5.524, 0.0], [-9.567, 5.524, 0.0], [0.0, 0.0, 44.635]], "sites_fractional": [["Ga", 0.9969, 0.5024, 0.6271], ["Ga", 0.162, 0.836, 0.6296], ["Ga", 0.9914, 0.9981, 0.6282], ["Ga", 0.1598, 0.3339, 0.6318], ["Ga", 0.3275, 0.6663, 0.6277], ["Ga", 0.3281, 0.17, 0.6293], ["Ga", 0.4949, 0.5001, 0.6303], ["Ga", 0.6585, 0.8365, 0.6278], ["Ga", 0.496, 0.0043, 0.6271], ["Ga", 0.6618, 0.3349, 0.6265], ["Ga", 0.8306, 0.667, 0.6308], ["Ga", 0.8288, 0.169, 0.6284], ["N", 0.1633, 0.6701, 0.6142], ["N", 0.3285, 0.0033, 0.6147], ["N", 0.1615, 0.1686, 0.6153], ["N", 0.3273, 0.4991, 0.6151], ["N", 0.4917, 0.8351, 0.6137], ["N", 0.4953, 0.335, 0.614], ["N", 0.6633, 0.6685, 0.6154], ["N", 0.8253, 0.0006, 0.6135], ["N", 0.6627, 0.1685, 0.6137], ["N", 0.8293, 0.5016, 0.6141], ["N", 0.9945, 0.832, 0.6141], ["N", 0.9976, 0.3356, 0.6143], ["Ga", 0.1664, 0.6675, 0.5704], ["Ga", 0.332, 0.0005, 0.5707], ["Ga", 0.166, 0.1673, 0.5712], ["Ga", 0.3324, 0.4992, 0.5711], ["Ga", 0.499, 0.8334, 0.5701], ["Ga", 0.4988, 0.3336, 0.5705], ["Ga", 0.6667, 0.6667, 0.5713], ["Ga", 0.8324, 0.9999, 0.5703], ["Ga", 0.6667, 0.1668, 0.5701], ["Ga", 0.833, 0.5008, 0.5703], ["Ga", 0.999, 0.8326, 0.5708], ["Ga", 0.0005, 0.3334, 0.5707], ["N", 0.0, 0.5, 0.5561], ["N", 0.1667, 0.8333, 0.5561], ["N", 0.0, 0.0, 0.5561], ["N", 0.1667, 0.3333, 0.5561], ["N", 0.3333, 0.6667, 0.5561], ["N", 0.3333, 0.1667, 0.5561], ["N", 0.5, 0.5, 0.5561], ["N", 0.6667, 0.8333, 0.5561], ["N", 0.5, 0.0, 0.5561], ["N", 0.6667, 0.3333, 0.5561], ["N", 0.8333, 0.6667, 0.5561], ["N", 0.8333, 0.1667, 0.5561], ["Ga", 0.0, 0.5, 0.5122], ["Ga", 0.1667, 0.8333, 0.5122], ["Ga", 0.0, 0.0, 0.5122], ["Ga", 0.1667, 0.3333, 0.5122], ["Ga", 0.3333, 0.6667, 0.5122], ["Ga", 0.3333, 0.1667, 0.5122], ["Ga", 0.5, 0.5, 0.5122], ["Ga", 0.6667, 0.8333, 0.5122], ["Ga", 0.5, 0.0, 0.5122], ["Ga", 0.6667, 0.3333, 0.5122], ["Ga", 0.8333, 0.6667, 0.5122], ["Ga", 0.8333, 0.1667, 0.5122], ["N", 0.1667, 0.6667, 0.4979], ["N", 0.3333, 1.0, 0.4979], ["N", 0.1667, 0.1667, 0.4979], ["N", 0.3333, 0.5, 0.4979], ["N", 0.5, 0.8333, 0.4979], ["N", 0.5, 0.3333, 0.4979], ["N", 0.6667, 0.6667, 0.4979], ["N", 0.8333, 1.0, 0.4979], ["N", 0.6667, 0.1667, 0.4979], ["N", 0.8333, 0.5, 0.4979], ["N", 0.0, 0.8333, 0.4979], ["N", 1.0, 0.3333, 0.4979], ["Ga", 0.1667, 0.6667, 0.454], ["Ga", 0.3333, 1.0, 0.454], ["Ga", 0.1667, 0.1667, 0.454], ["Ga", 0.3333, 0.5, 0.454], ["Ga", 0.5, 0.8333, 0.454], ["Ga", 0.5, 0.3333, 0.454], ["Ga", 0.6667, 0.6667, 0.454], ["Ga", 0.8333, 1.0, 0.454], ["Ga", 0.6667, 0.1667, 0.454], ["Ga", 0.8333, 0.5, 0.454], ["Ga", 0.0, 0.8333, 0.454], ["Ga", 1.0, 0.3333, 0.454], ["N", 0.0, 0.5, 0.4397], ["N", 0.1667, 0.8333, 0.4397], ["N", 0.0, 0.0, 0.4397], ["N", 0.1667, 0.3333, 0.4397], ["N", 0.3333, 0.6667, 0.4397], ["N", 0.3333, 0.1667, 0.4397], ["N", 0.5, 0.5, 0.4397], ["N", 0.6667, 0.8333, 0.4397], ["N", 0.5, 0.0, 0.4397], ["N", 0.6667, 0.3333, 0.4397], ["N", 0.8333, 0.6667, 0.4397], ["N", 0.8333, 0.1667, 0.4397], ["Ga", 0.0, 0.5, 0.3959], ["Ga", 0.1667, 0.8333, 0.3959], ["Ga", 0.0, 0.0, 0.3959], ["Ga", 0.1667, 0.3333, 0.3959], ["Ga", 0.3333, 0.6667, 0.3959], ["Ga", 0.3333, 0.1667, 0.3959], ["Ga", 0.5, 0.5, 0.3959], ["Ga", 0.6667, 0.8333, 0.3959], ["Ga", 0.5, 0.0, 0.3959], ["Ga", 0.6667, 0.3333, 0.3959], ["Ga", 0.8333, 0.6667, 0.3959], ["Ga", 0.8333, 0.1667, 0.3959], ["N", 0.1667, 0.6667, 0.3815], ["N", 0.3333, 1.0, 0.3815], ["N", 0.1667, 0.1667, 0.3815], ["N", 0.3333, 0.5, 0.3815], ["N", 0.5, 0.8333, 0.3815], ["N", 0.5, 0.3333, 0.3815], ["N", 0.6667, 0.6667, 0.3815], ["N", 0.8333, 1.0, 0.3815], ["N", 0.6667, 0.1667, 0.3815], ["N", 0.8333, 0.5, 0.3815], ["N", 0.0, 0.8333, 0.3815], ["N", 1.0, 0.3333, 0.3815], ["H", 0.3333, 1.0, 0.3587], ["H", 0.1667, 0.1667, 0.3587], ["H", 0.3333, 0.5, 0.3587], ["H", 0.5, 0.8333, 0.3587], ["H", 0.6667, 0.6667, 0.3587], ["H", 0.6667, 0.1667, 0.3587], ["H", 0.8333, 0.5, 0.3587], ["H", 0.0, 0.8333, 0.3587], ["H", 1.0, 0.3333, 0.3587], ["Ga", 0.0062, 0.4988, 0.0017], ["Ga", 0.1723, 0.8329, 0.9999], ["Ga", 0.0059, 0.9984, 0.9987], ["Ga", 0.1728, 0.3293, 0.001], ["Ga", 0.3401, 0.6646, 0.0005], ["Ga", 0.3387, 0.1632, 0.9998], ["Ga", 0.5065, 0.4948, 0.9972], ["Ga", 0.6734, 0.8326, 0.0], ["Ga", 0.5018, 0.997, 0.0009], ["Ga", 0.6712, 0.3326, 0.9987], ["Ga", 0.8387, 0.6646, 0.9999], ["Ga", 0.8382, 0.1643, 0.9999], ["N", 0.1737, 0.666, 0.0145], ["N", 0.3364, 0.9974, 0.0152], ["N", 0.1703, 0.1637, 0.0146], ["N", 0.3399, 0.4968, 0.0136], ["N", 0.5053, 0.8303, 0.0141], ["N", 0.505, 0.3317, 0.0141], ["N", 0.6705, 0.6627, 0.0134], ["N", 0.8381, 0.9979, 0.0143], ["N", 0.6713, 0.1661, 0.0144], ["N", 0.839, 0.4993, 0.014], ["N", 0.0029, 0.8312, 0.0142], ["N", 0.0063, 0.3322, 0.0143], ["Ga", 0.1679, 0.6673, 0.0582], ["Ga", 0.3338, 0.0, 0.0584], ["Ga", 0.1669, 0.1657, 0.0581], ["Ga", 0.3347, 0.4995, 0.0578], ["Ga", 0.5008, 0.8332, 0.0581], ["Ga", 0.5007, 0.3334, 0.0576], ["Ga", 0.6669, 0.6656, 0.0576], ["Ga", 0.834, 0.9996, 0.0579], ["Ga", 0.6675, 0.1672, 0.0579], ["Ga", 0.8334, 0.4996, 0.0581], ["Ga", 0.0001, 0.8333, 0.0578], ["Ga", 0.0007, 0.3327, 0.0583], ["N", 0.0, 0.5, 0.0725], ["N", 0.1667, 0.8333, 0.0725], ["N", 0.0, 0.0, 0.0725], ["N", 0.1667, 0.3333, 0.0725], ["N", 0.3333, 0.6667, 0.0725], ["N", 0.3333, 0.1667, 0.0725], ["N", 0.5, 0.5, 0.0725], ["N", 0.6667, 0.8333, 0.0725], ["N", 0.5, 0.0, 0.0725], ["N", 0.6667, 0.3333, 0.0725], ["N", 0.8333, 0.6667, 0.0725], ["N", 0.8333, 0.1667, 0.0725], ["Ga", 0.0, 0.5, 0.1164], ["Ga", 0.1667, 0.8333, 0.1164], ["Ga", 0.0, 0.0, 0.1164], ["Ga", 0.1667, 0.3333, 0.1164], ["Ga", 0.3333, 0.6667, 0.1164], ["Ga", 0.3333, 0.1667, 0.1164], ["Ga", 0.5, 0.5, 0.1164], ["Ga", 0.6667, 0.8333, 0.1164], ["Ga", 0.5, 0.0, 0.1164], ["Ga", 0.6667, 0.3333, 0.1164], ["Ga", 0.8333, 0.6667, 0.1164], ["Ga", 0.8333, 0.1667, 0.1164], ["N", 0.1667, 0.6667, 0.1307], ["N", 0.3333, 1.0, 0.1307], ["N", 0.1667, 0.1667, 0.1307], ["N", 0.3333, 0.5, 0.1307], ["N", 0.5, 0.8333, 0.1307], ["N", 0.5, 0.3333, 0.1307], ["N", 0.6667, 0.6667, 0.1307], ["N", 0.8333, 1.0, 0.1307], ["N", 0.6667, 0.1667, 0.1307], ["N", 0.8333, 0.5, 0.1307], ["N", 0.0, 0.8333, 0.1307], ["N", 1.0, 0.3333, 0.1307], ["Ga", 0.1667, 0.6667, 0.1746], ["Ga", 0.3333, 1.0, 0.1746], ["Ga", 0.1667, 0.1667, 0.1746], ["Ga", 0.3333, 0.5, 0.1746], ["Ga", 0.5, 0.8333, 0.1746], ["Ga", 0.5, 0.3333, 0.1746], ["Ga", 0.6667, 0.6667, 0.1746], ["Ga", 0.8333, 1.0, 0.1746], ["Ga", 0.6667, 0.1667, 0.1746], ["Ga", 0.8333, 0.5, 0.1746], ["Ga", 0.0, 0.8333, 0.1746], ["Ga", 1.0, 0.3333, 0.1746], ["N", 0.0, 0.5, 0.1889], ["N", 0.1667, 0.8333, 0.1889], ["N", 0.0, 0.0, 0.1889], ["N", 0.1667, 0.3333, 0.1889], ["N", 0.3333, 0.6667, 0.1889], ["N", 0.3333, 0.1667, 0.1889], ["N", 0.5, 0.5, 0.1889], ["N", 0.6667, 0.8333, 0.1889], ["N", 0.5, 0.0, 0.1889], ["N", 0.6667, 0.3333, 0.1889], ["N", 0.8333, 0.6667, 0.1889], ["N", 0.8333, 0.1667, 0.1889], ["Ga", 0.0, 0.5, 0.2327], ["Ga", 0.1667, 0.8333, 0.2327], ["Ga", 0.0, 0.0, 0.2327], ["Ga", 0.1667, 0.3333, 0.2327], ["Ga", 0.3333, 0.6667, 0.2327], ["Ga", 0.3333, 0.1667, 0.2327], ["Ga", 0.5, 0.5, 0.2327], ["Ga", 0.6667, 0.8333, 0.2327], ["Ga", 0.5, 0.0, 0.2327], ["Ga", 0.6667, 0.3333, 0.2327], ["Ga", 0.8333, 0.6667, 0.2327], ["Ga", 0.8333, 0.1667, 0.2327], ["N", 0.1667, 0.6667, 0.2471], ["N", 0.3333, 1.0, 0.2471], ["N", 0.1667, 0.1667, 0.2471], ["N", 0.3333, 0.5, 0.2471], ["N", 0.5, 0.8333, 0.2471], ["N", 0.5, 0.3333, 0.2471], ["N", 0.6667, 0.6667, 0.2471], ["N", 0.8333, 1.0, 0.2471], ["N", 0.6667, 0.1667, 0.2471], ["N", 0.8333, 0.5, 0.2471], ["N", 0.0, 0.8333, 0.2471], ["N", 1.0, 0.3333, 0.2471], ["H", 0.3333, 1.0, 0.2699], ["H", 0.1667, 0.1667, 0.2699], ["H", 0.3333, 0.5, 0.2699], ["H", 0.5, 0.8333, 0.2699], ["H", 0.6667, 0.6667, 0.2699], ["H", 0.6667, 0.1667, 0.2699], ["H", 0.8333, 0.5, 0.2699], ["H", 0.0, 0.8333, 0.2699], ["H", 1.0, 0.3333, 0.2699], ["O", 0.0805, 0.8241, 0.7362], ["N", 0.8712, 0.5186, 0.8993], ["Zr", 0.6537, 0.6833, 0.6908], ["O", 0.676, 0.3234, 0.8511], ["Zr", 0.9938, 0.1593, 0.9329], ["O", 0.1042, 0.0956, 0.724], ["O", 0.1365, 0.1906, 0.7898], ["Zr", 0.3436, 0.2829, 0.8091], ["O", 0.6626, 0.3285, 0.6691], ["O", 0.628, 0.8158, 0.8396], ["Zr", 0.8563, 0.8381, 0.9303], ["N", 0.8385, 0.098, 0.7334], ["O", 0.069, 0.3935, 0.8404], ["O", 0.5423, 0.575, 0.7296], ["Zr", 0.8279, 0.8249, 0.8175], ["O", 0.8173, 0.8175, 0.7213], ["O", 0.8056, 0.0067, 0.7954], ["O", 0.3315, 0.6282, 0.8554], ["N", 0.5131, 0.4901, 0.9537], ["Ti", 0.914, 0.6772, 0.7643], ["Zr", 0.4889, 0.1335, 0.7635], ["O", 0.3365, 0.4904, 0.9076], ["N", 0.3915, 0.4283, 0.8407], ["Zr", 0.1804, 0.5006, 0.9342], ["Zr", 0.2441, 0.9337, 0.819], ["O", 0.7844, 0.6517, 0.8453], ["Zr", 0.7104, 0.9828, 0.873], ["O", 0.682, 0.663, 0.9093], ["O", 0.8778, 0.4916, 0.7811], ["Zr", 0.8245, 0.4645, 0.6954], ["O", 0.6847, 0.154, 0.8953], ["O", 0.5116, 0.9998, 0.96], ["O", 0.5594, 0.8103, 0.7249], ["N", 0.9376, 0.5254, 0.8382], ["Zr", 0.5926, 0.4509, 0.7528], ["N", 0.8467, 0.1675, 0.9575], ["O", 0.0484, 0.3495, 0.9013], ["Zr", 0.1522, 0.5099, 0.6981], ["O", 0.2664, 0.0563, 0.7762], ["N", 0.3596, 0.1293, 0.8369], ["Zr", 0.9706, 0.1842, 0.8196], ["O", 0.1059, 0.7292, 0.7856], ["N", 0.6862, 0.3406, 0.9563], ["N", 0.3928, 0.924, 0.7868], ["Zr", 0.3562, 0.3157, 0.9314], ["O", 0.9419, 0.8905, 0.7757], ["Ti", 0.0357, 0.0179, 0.8722], ["N", 0.3269, 0.1608, 0.9579], ["O", 0.3096, 0.6701, 0.6705], ["Zr", 0.8292, 0.2606, 0.7512], ["N", 0.1503, 0.3356, 0.6757], ["Zr", 0.23, 0.4086, 0.8669], ["Zr", 0.8746, 0.366, 0.8703], ["Zr", 0.7499, 0.9038, 0.7511], ["O", 0.1896, 0.6624, 0.9079], ["O", 0.8096, 0.1696, 0.8463], ["O", 0.2762, 0.5884, 0.7936], ["Zr", 0.9811, 0.7078, 0.8637], ["O", 0.5346, 0.829, 0.8996], ["N", 0.8733, 0.9986, 0.9015], ["Ti", 0.2491, 0.8314, 0.7521], ["O", 0.1776, 0.3298, 0.9564], ["N", 0.7548, 0.6366, 0.7873], ["O", 0.4939, 0.0136, 0.6698], ["Zr", 0.5253, 0.6689, 0.9313], ["N", 0.4918, 0.5002, 0.6725], ["O", 0.8354, 0.1739, 0.6691], ["N", 0.2777, 0.7066, 0.7303], ["N", 0.0209, 0.8388, 0.9024], ["Zr", 0.2105, 0.992, 0.9309], ["O", 0.4373, 0.4775, 0.782], ["Zr", 0.0657, 0.5234, 0.8033], ["O", 0.5489, 0.3199, 0.7917], ["Zr", 0.0211, 0.6657, 0.9333], ["O", 0.1246, 0.1968, 0.8498], ["O", 0.0363, 0.5164, 0.9593], ["O", 0.973, 0.3224, 0.7872], ["O", 0.3512, 0.1951, 0.6715], ["O", 0.6798, 0.8112, 0.9579], ["Zr", 0.3408, 0.3546, 0.6989], ["O", 0.1977, 0.7824, 0.8504], ["Ti", 0.1063, 0.051, 0.7616], ["O", 0.1533, 0.8453, 0.6707], ["Zr", 0.6693, 0.1576, 0.9413], ["N", 0.4323, 0.2758, 0.7307], ["O", 0.9966, 0.5109, 0.6693], ["Zr", 0.3528, 0.8044, 0.8809], ["N", 0.1603, 0.8292, 0.958], ["Zr", 0.9652, 0.1418, 0.6929], ["O", 0.5079, 0.9719, 0.8505], ["O", 0.2634, 0.4552, 0.7272], ["Zr", 0.4411, 0.8412, 0.6953], ["Zr", 0.4975, 0.1607, 0.8705], ["O", 0.7991, 0.5666, 0.7322], ["O", 0.1754, 0.1516, 0.9041], ["Zr", 0.6858, 0.4753, 0.9257], ["Zr", 0.501, 0.1803, 0.6962], ["O", 0.847, 0.6559, 0.9555], ["O", 0.6092, 0.8179, 0.6688], ["N", 0.0046, 0.9993, 0.9561], ["N", 0.8271, 0.6553, 0.6746], ["Zr", 0.0019, 0.8497, 0.6934], ["O", 0.8817, 0.9928, 0.8471], ["N", 0.6662, 0.2758, 0.7303], ["O", 0.6613, 0.1364, 0.7822], ["N", 0.9685, 0.9869, 0.6698], ["Zr", 0.4068, 0.6309, 0.7528], ["Zr", 0.7484, 0.4811, 0.8182], ["O", 0.3519, 0.6436, 0.9582], ["O", 0.507, 0.3114, 0.9026], ["O", 0.4052, 0.9922, 0.726], ["O", 0.9659, 0.4247, 0.7227], ["Zr", 0.5835, 0.9519, 0.8062], ["Zr", 0.4505, 0.6216, 0.82], ["N", 0.5623, 0.7769, 0.7835], ["O", 0.3566, 0.9872, 0.8983], ["N", 0.0357, 0.8935, 0.8378]]}, "structure_after_r2scan": {"lattice_angstrom": [[9.567, 5.524, 0.0], [-9.567, 5.524, 0.0], [0.0, 0.0, 44.635]], "sites_fractional": [["Ga", 0.9976, 0.5021, 0.6269], ["Ga", 0.1624, 0.835, 0.6296], ["Ga", 0.9936, 0.9988, 0.6288], ["Ga", 0.1607, 0.3342, 0.6319], ["Ga", 0.3283, 0.6666, 0.6276], ["Ga", 0.3296, 0.1701, 0.6296], ["Ga", 0.4946, 0.4996, 0.6306], ["Ga", 0.6593, 0.8365, 0.6276], ["Ga", 0.4967, 0.004, 0.6272], ["Ga", 0.663, 0.3344, 0.6265], ["Ga", 0.8303, 0.6663, 0.6306], ["Ga", 0.8302, 0.1685, 0.6282], ["N", 0.1639, 0.6698, 0.614], ["N", 0.329, 0.0032, 0.6149], ["N", 0.1633, 0.1693, 0.6154], ["N", 0.3279, 0.4995, 0.6151], ["N", 0.4923, 0.8352, 0.6137], ["N", 0.4964, 0.3349, 0.6143], ["N", 0.6633, 0.6683, 0.6154], ["N", 0.8272, 0.0003, 0.6137], ["N", 0.6636, 0.168, 0.6137], ["N", 0.83, 0.5012, 0.6141], ["N", 0.9952, 0.8322, 0.6143], ["N", 0.9983, 0.3355, 0.6142], ["Ga", 0.1665, 0.6676, 0.5704], ["Ga", 0.3321, 0.0005, 0.5708], ["Ga", 0.1664, 0.1675, 0.5713], ["Ga", 0.3323, 0.4991, 0.5712], ["Ga", 0.499, 0.8335, 0.57], ["Ga", 0.499, 0.3337, 0.5706], ["Ga", 0.6666, 0.6665, 0.5713], ["Ga", 0.8328, 0.9999, 0.5704], ["Ga", 0.6668, 0.1668, 0.5701], ["Ga", 0.8331, 0.5009, 0.5703], ["Ga", 0.9991, 0.8329, 0.5709], ["Ga", 0.0007, 0.3335, 0.5707], ["N", 0.0, 0.5, 0.5561], ["N", 0.1667, 0.8333, 0.5561], ["N", 0.0, 0.0, 0.5561], ["N", 0.1667, 0.3333, 0.5561], ["N", 0.3333, 0.6667, 0.5561], ["N", 0.3333, 0.1667, 0.5561], ["N", 0.5, 0.5, 0.5561], ["N", 0.6667, 0.8333, 0.5561], ["N", 0.5, 0.0, 0.5561], ["N", 0.6667, 0.3333, 0.5561], ["N", 0.8333, 0.6667, 0.5561], ["N", 0.8333, 0.1667, 0.5561], ["Ga", 0.0, 0.5, 0.5122], ["Ga", 0.1667, 0.8333, 0.5122], ["Ga", 0.0, 0.0, 0.5122], ["Ga", 0.1667, 0.3333, 0.5122], ["Ga", 0.3333, 0.6667, 0.5122], ["Ga", 0.3333, 0.1667, 0.5122], ["Ga", 0.5, 0.5, 0.5122], ["Ga", 0.6667, 0.8333, 0.5122], ["Ga", 0.5, 0.0, 0.5122], ["Ga", 0.6667, 0.3333, 0.5122], ["Ga", 0.8333, 0.6667, 0.5122], ["Ga", 0.8333, 0.1667, 0.5122], ["N", 0.1667, 0.6667, 0.4979], ["N", 0.3333, 1.0, 0.4979], ["N", 0.1667, 0.1667, 0.4979], ["N", 0.3333, 0.5, 0.4979], ["N", 0.5, 0.8333, 0.4979], ["N", 0.5, 0.3333, 0.4979], ["N", 0.6667, 0.6667, 0.4979], ["N", 0.8333, 1.0, 0.4979], ["N", 0.6667, 0.1667, 0.4979], ["N", 0.8333, 0.5, 0.4979], ["N", 0.0, 0.8333, 0.4979], ["N", 1.0, 0.3333, 0.4979], ["Ga", 0.1667, 0.6667, 0.454], ["Ga", 0.3333, 1.0, 0.454], ["Ga", 0.1667, 0.1667, 0.454], ["Ga", 0.3333, 0.5, 0.454], ["Ga", 0.5, 0.8333, 0.454], ["Ga", 0.5, 0.3333, 0.454], ["Ga", 0.6667, 0.6667, 0.454], ["Ga", 0.8333, 1.0, 0.454], ["Ga", 0.6667, 0.1667, 0.454], ["Ga", 0.8333, 0.5, 0.454], ["Ga", 0.0, 0.8333, 0.454], ["Ga", 1.0, 0.3333, 0.454], ["N", 0.0, 0.5, 0.4397], ["N", 0.1667, 0.8333, 0.4397], ["N", 0.0, 0.0, 0.4397], ["N", 0.1667, 0.3333, 0.4397], ["N", 0.3333, 0.6667, 0.4397], ["N", 0.3333, 0.1667, 0.4397], ["N", 0.5, 0.5, 0.4397], ["N", 0.6667, 0.8333, 0.4397], ["N", 0.5, 0.0, 0.4397], ["N", 0.6667, 0.3333, 0.4397], ["N", 0.8333, 0.6667, 0.4397], ["N", 0.8333, 0.1667, 0.4397], ["Ga", 0.0, 0.5, 0.3959], ["Ga", 0.1667, 0.8333, 0.3959], ["Ga", 0.0, 0.0, 0.3959], ["Ga", 0.1667, 0.3333, 0.3959], ["Ga", 0.3333, 0.6667, 0.3959], ["Ga", 0.3333, 0.1667, 0.3959], ["Ga", 0.5, 0.5, 0.3959], ["Ga", 0.6667, 0.8333, 0.3959], ["Ga", 0.5, 0.0, 0.3959], ["Ga", 0.6667, 0.3333, 0.3959], ["Ga", 0.8333, 0.6667, 0.3959], ["Ga", 0.8333, 0.1667, 0.3959], ["N", 0.1667, 0.6667, 0.3815], ["N", 0.3333, 1.0, 0.3815], ["N", 0.1667, 0.1667, 0.3815], ["N", 0.3333, 0.5, 0.3815], ["N", 0.5, 0.8333, 0.3815], ["N", 0.5, 0.3333, 0.3815], ["N", 0.6667, 0.6667, 0.3815], ["N", 0.8333, 1.0, 0.3815], ["N", 0.6667, 0.1667, 0.3815], ["N", 0.8333, 0.5, 0.3815], ["N", 0.0, 0.8333, 0.3815], ["N", 1.0, 0.3333, 0.3815], ["H", 0.3333, 1.0, 0.3587], ["H", 0.1667, 0.1667, 0.3587], ["H", 0.3333, 0.5, 0.3587], ["H", 0.5, 0.8333, 0.3587], ["H", 0.6667, 0.6667, 0.3587], ["H", 0.6667, 0.1667, 0.3587], ["H", 0.8333, 0.5, 0.3587], ["H", 0.0, 0.8333, 0.3587], ["H", 1.0, 0.3333, 0.3587], ["Ga", 0.0055, 0.4997, 0.0017], ["Ga", 0.1711, 0.8337, 0.9999], ["Ga", 0.0044, 0.9992, 0.9986], ["Ga", 0.1719, 0.3302, 0.0011], ["Ga", 0.3395, 0.6653, 0.0005], ["Ga", 0.3375, 0.1641, 0.9998], ["Ga", 0.5053, 0.4954, 0.9971], ["Ga", 0.6724, 0.8329, 0.0001], ["Ga", 0.501, 0.9974, 0.0009], ["Ga", 0.6705, 0.3337, 0.9986], ["Ga", 0.8381, 0.6654, 0.9999], ["Ga", 0.8373, 0.1649, 0.9998], ["N", 0.1736, 0.6669, 0.0145], ["N", 0.336, 0.9983, 0.0151], ["N", 0.1695, 0.1646, 0.0146], ["N", 0.3391, 0.4974, 0.0137], ["N", 0.5048, 0.831, 0.0141], ["N", 0.5042, 0.3324, 0.0141], ["N", 0.6699, 0.6633, 0.0134], ["N", 0.837, 0.9983, 0.0143], ["N", 0.6707, 0.1669, 0.0144], ["N", 0.8387, 0.5003, 0.0141], ["N", 0.002, 0.8319, 0.0142], ["N", 0.0056, 0.3329, 0.0143], ["Ga", 0.168, 0.6675, 0.0582], ["Ga", 0.3336, 0.0001, 0.0583], ["Ga", 0.1668, 0.1659, 0.0581], ["Ga", 0.3346, 0.4995, 0.0578], ["Ga", 0.5008, 0.8333, 0.0581], ["Ga", 0.5005, 0.3335, 0.0576], ["Ga", 0.6667, 0.6656, 0.0575], ["Ga", 0.834, 0.9998, 0.0579], ["Ga", 0.6672, 0.1672, 0.0578], ["Ga", 0.8334, 0.4999, 0.058], ["Ga", 0.0, 0.8334, 0.0579], ["Ga", 0.0006, 0.3329, 0.0583], ["N", 0.0, 0.5, 0.0725], ["N", 0.1667, 0.8333, 0.0725], ["N", 0.0, 0.0, 0.0725], ["N", 0.1667, 0.3333, 0.0725], ["N", 0.3333, 0.6667, 0.0725], ["N", 0.3333, 0.1667, 0.0725], ["N", 0.5, 0.5, 0.0725], ["N", 0.6667, 0.8333, 0.0725], ["N", 0.5, 0.0, 0.0725], ["N", 0.6667, 0.3333, 0.0725], ["N", 0.8333, 0.6667, 0.0725], ["N", 0.8333, 0.1667, 0.0725], ["Ga", 0.0, 0.5, 0.1164], ["Ga", 0.1667, 0.8333, 0.1164], ["Ga", 0.0, 0.0, 0.1164], ["Ga", 0.1667, 0.3333, 0.1164], ["Ga", 0.3333, 0.6667, 0.1164], ["Ga", 0.3333, 0.1667, 0.1164], ["Ga", 0.5, 0.5, 0.1164], ["Ga", 0.6667, 0.8333, 0.1164], ["Ga", 0.5, 0.0, 0.1164], ["Ga", 0.6667, 0.3333, 0.1164], ["Ga", 0.8333, 0.6667, 0.1164], ["Ga", 0.8333, 0.1667, 0.1164], ["N", 0.1667, 0.6667, 0.1307], ["N", 0.3333, 1.0, 0.1307], ["N", 0.1667, 0.1667, 0.1307], ["N", 0.3333, 0.5, 0.1307], ["N", 0.5, 0.8333, 0.1307], ["N", 0.5, 0.3333, 0.1307], ["N", 0.6667, 0.6667, 0.1307], ["N", 0.8333, 1.0, 0.1307], ["N", 0.6667, 0.1667, 0.1307], ["N", 0.8333, 0.5, 0.1307], ["N", 0.0, 0.8333, 0.1307], ["N", 1.0, 0.3333, 0.1307], ["Ga", 0.1667, 0.6667, 0.1746], ["Ga", 0.3333, 1.0, 0.1746], ["Ga", 0.1667, 0.1667, 0.1746], ["Ga", 0.3333, 0.5, 0.1746], ["Ga", 0.5, 0.8333, 0.1746], ["Ga", 0.5, 0.3333, 0.1746], ["Ga", 0.6667, 0.6667, 0.1746], ["Ga", 0.8333, 1.0, 0.1746], ["Ga", 0.6667, 0.1667, 0.1746], ["Ga", 0.8333, 0.5, 0.1746], ["Ga", 0.0, 0.8333, 0.1746], ["Ga", 1.0, 0.3333, 0.1746], ["N", 0.0, 0.5, 0.1889], ["N", 0.1667, 0.8333, 0.1889], ["N", 0.0, 0.0, 0.1889], ["N", 0.1667, 0.3333, 0.1889], ["N", 0.3333, 0.6667, 0.1889], ["N", 0.3333, 0.1667, 0.1889], ["N", 0.5, 0.5, 0.1889], ["N", 0.6667, 0.8333, 0.1889], ["N", 0.5, 0.0, 0.1889], ["N", 0.6667, 0.3333, 0.1889], ["N", 0.8333, 0.6667, 0.1889], ["N", 0.8333, 0.1667, 0.1889], ["Ga", 0.0, 0.5, 0.2327], ["Ga", 0.1667, 0.8333, 0.2327], ["Ga", 0.0, 0.0, 0.2327], ["Ga", 0.1667, 0.3333, 0.2327], ["Ga", 0.3333, 0.6667, 0.2327], ["Ga", 0.3333, 0.1667, 0.2327], ["Ga", 0.5, 0.5, 0.2327], ["Ga", 0.6667, 0.8333, 0.2327], ["Ga", 0.5, 0.0, 0.2327], ["Ga", 0.6667, 0.3333, 0.2327], ["Ga", 0.8333, 0.6667, 0.2327], ["Ga", 0.8333, 0.1667, 0.2327], ["N", 0.1667, 0.6667, 0.2471], ["N", 0.3333, 1.0, 0.2471], ["N", 0.1667, 0.1667, 0.2471], ["N", 0.3333, 0.5, 0.2471], ["N", 0.5, 0.8333, 0.2471], ["N", 0.5, 0.3333, 0.2471], ["N", 0.6667, 0.6667, 0.2471], ["N", 0.8333, 1.0, 0.2471], ["N", 0.6667, 0.1667, 0.2471], ["N", 0.8333, 0.5, 0.2471], ["N", 0.0, 0.8333, 0.2471], ["N", 1.0, 0.3333, 0.2471], ["H", 0.3333, 1.0, 0.2699], ["H", 0.1667, 0.1667, 0.2699], ["H", 0.3333, 0.5, 0.2699], ["H", 0.5, 0.8333, 0.2699], ["H", 0.6667, 0.6667, 0.2699], ["H", 0.6667, 0.1667, 0.2699], ["H", 0.8333, 0.5, 0.2699], ["H", 0.0, 0.8333, 0.2699], ["H", 1.0, 0.3333, 0.2699], ["O", 0.0922, 0.8495, 0.7367], ["N", 0.8698, 0.5206, 0.8995], ["Zr", 0.6509, 0.683, 0.691], ["O", 0.6761, 0.3271, 0.851], ["Zr", 0.992, 0.1619, 0.9332], ["O", 0.118, 0.126, 0.7253], ["O", 0.1344, 0.1903, 0.7907], ["Zr", 0.3448, 0.2883, 0.8079], ["O", 0.6659, 0.3288, 0.669], ["O", 0.6262, 0.82, 0.8395], ["Zr", 0.8547, 0.8403, 0.9303], ["N", 0.8373, 0.1002, 0.7333], ["O", 0.0664, 0.3959, 0.8403], ["O", 0.5454, 0.5711, 0.7296], ["Zr", 0.8292, 0.8312, 0.8173], ["O", 0.8199, 0.8218, 0.7211], ["O", 0.8045, 0.0088, 0.7958], ["O", 0.3306, 0.6316, 0.8554], ["N", 0.5113, 0.4912, 0.9536], ["Ti", 0.9175, 0.6855, 0.7645], ["Zr", 0.4875, 0.1366, 0.7639], ["O", 0.3357, 0.4929, 0.9079], ["N", 0.3866, 0.4291, 0.8405], ["Zr", 0.179, 0.5028, 0.9343], ["Zr", 0.2444, 0.9388, 0.8192], ["O", 0.7843, 0.6565, 0.845], ["Zr", 0.7093, 0.9845, 0.8731], ["O", 0.6808, 0.6651, 0.9096], ["O", 0.8781, 0.4953, 0.7814], ["Zr", 0.8278, 0.4657, 0.695], ["O", 0.6851, 0.1573, 0.8954], ["O", 0.5112, 0.0013, 0.9601], ["O", 0.5601, 0.8042, 0.724], ["N", 0.9378, 0.5298, 0.8385], ["Zr", 0.604, 0.4517, 0.7517], ["N", 0.8446, 0.1698, 0.9574], ["O", 0.0471, 0.3516, 0.9017], ["Zr", 0.1547, 0.5117, 0.6979], ["O", 0.2723, 0.0705, 0.7769], ["N", 0.3603, 0.134, 0.8367], ["Zr", 0.9693, 0.1871, 0.8197], ["O", 0.1065, 0.7332, 0.7848], ["N", 0.6841, 0.3416, 0.9563], ["N", 0.3914, 0.9283, 0.7867], ["Zr", 0.3549, 0.317, 0.9314], ["O", 0.941, 0.8975, 0.7753], ["Ti", 0.0362, 0.0233, 0.8721], ["N", 0.3259, 0.1629, 0.9579], ["O", 0.311, 0.6721, 0.6703], ["Zr", 0.8306, 0.2646, 0.7515], ["N", 0.1518, 0.337, 0.6757], ["Zr", 0.228, 0.4134, 0.867], ["Zr", 0.8733, 0.3685, 0.8705], ["Zr", 0.7501, 0.9058, 0.7512], ["O", 0.1893, 0.6646, 0.9082], ["O", 0.8069, 0.1702, 0.8462], ["O", 0.2767, 0.5919, 0.7936], ["Zr", 0.9801, 0.7113, 0.8635], ["O", 0.5334, 0.8309, 0.8997], ["N", 0.8746, 0.0016, 0.9018], ["Ti", 0.2521, 0.8355, 0.7521], ["O", 0.1755, 0.331, 0.9568], ["N", 0.7577, 0.6414, 0.7866], ["O", 0.4939, 0.0134, 0.6696], ["Zr", 0.5235, 0.672, 0.9312], ["N", 0.4903, 0.4998, 0.6729], ["O", 0.8379, 0.1717, 0.6688], ["N", 0.2784, 0.7099, 0.7302], ["N", 0.02, 0.8388, 0.9029], ["Zr", 0.2094, 0.9932, 0.9313], ["O", 0.4378, 0.4812, 0.7822], ["Zr", 0.0657, 0.527, 0.8034], ["O", 0.5537, 0.3258, 0.7911], ["Zr", 0.0197, 0.6672, 0.9334], ["O", 0.1185, 0.1995, 0.851], ["O", 0.0351, 0.5179, 0.9595], ["O", 0.9745, 0.3263, 0.787], ["O", 0.3537, 0.1953, 0.6718], ["O", 0.678, 0.8127, 0.958], ["Zr", 0.3398, 0.352, 0.7], ["O", 0.1972, 0.7871, 0.8505], ["Ti", 0.1099, 0.0562, 0.761], ["O", 0.1502, 0.8385, 0.6706], ["Zr", 0.6671, 0.1591, 0.9412], ["N", 0.4333, 0.2736, 0.731], ["O", 0.9976, 0.5099, 0.6689], ["Zr", 0.3513, 0.8086, 0.8811], ["N", 0.1604, 0.8311, 0.9581], ["Zr", 0.9673, 0.1439, 0.6934], ["O", 0.5065, 0.9748, 0.8506], ["O", 0.2658, 0.4579, 0.7271], ["Zr", 0.4427, 0.8419, 0.6953], ["Zr", 0.4979, 0.1649, 0.8704], ["O", 0.8148, 0.5778, 0.7318], ["O", 0.1756, 0.1534, 0.9044], ["Zr", 0.6843, 0.4772, 0.9259], ["Zr", 0.5042, 0.1819, 0.6962], ["O", 0.8457, 0.6573, 0.9558], ["O", 0.6108, 0.8184, 0.6684], ["N", 0.0038, 0.0014, 0.956], ["N", 0.8249, 0.6545, 0.6743], ["Zr", 0.9999, 0.8448, 0.6932], ["O", 0.8794, 0.9929, 0.8477], ["N", 0.6716, 0.2915, 0.7306], ["O", 0.6608, 0.1374, 0.7812], ["N", 0.978, 0.9906, 0.6706], ["Zr", 0.4088, 0.6298, 0.7531], ["Zr", 0.7487, 0.4852, 0.8183], ["O", 0.3514, 0.6449, 0.9584], ["O", 0.5075, 0.3152, 0.9024], ["O", 0.4142, 0.9969, 0.7262], ["O", 0.9683, 0.4237, 0.7223], ["Zr", 0.5831, 0.9557, 0.8061], ["Zr", 0.4492, 0.624, 0.8204], ["N", 0.5628, 0.7809, 0.7831], ["O", 0.3566, 0.9913, 0.8983], ["N", 0.0357, 0.8981, 0.8379]]}, "definitions": "The barrier for holes is the channel's valence edge less the insulator's, and that for electrons is the insulator's conduction edge less the channel's. By our own rule, the glass's valence edge passes over one filled level for every 20 anions, which in oxides usually puts it 0.2 to 0.7 eV under the highest, and with nitrogen can put it further. Its conduction edge passes over up to as many empty levels that are spread over fewer than ten atoms.", "run_times": ["r²SCAN and HSE06 on the channel's crystal (4 atoms): 11 s on 16 vCPUs (Intel Xeon).", "melt, quench and vibrations of the glass with PET-MAD, 6 runs (104 atoms): 777 to 2,066 s each on 4 vCPUs (AMD EPYC, Intel Xeon).", "r²SCAN relaxation of the glass in the DFT code, 6 runs (104 atoms): 247 to 752 s each on 16 vCPUs (AMD EPYC, Intel Xeon).", "levels of the glass in the DFT code, once with HSE06 and twice with dielectric-dependent PBE0, 6 runs (104 atoms): 214 to 901 s each on 16 vCPUs (AMD EPYC, Intel Xeon).", "melt and quench of the insulator on the channel with PET-MAD, 10 runs (285 atoms): 660 to 2,384 s each on 16 vCPUs (AMD EPYC, Intel Xeon).", "r²SCAN relaxation of the stack in the DFT code, 10 runs (375 atoms): 342 to 733 s each on 16 vCPUs (AMD EPYC, Intel Xeon)."]}